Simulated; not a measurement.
{"formula": "CuGaOS", "space_group": "P2_1/c", "property": "point defect", "of": {"defect": "Ga on Cu's site"}, "method": {"name": "r²SCAN supercell at one k-point, searched from several starting structures in PBEsol, relaxed in VASP, given its energies by single points in our DFT code, corrected for its size, and set against HSE06's band edges", "program": "VASP 6.6.1 for the supercells' structures, with our DFT code for their energies, our DFT code for the band edges and the permittivity, and pydefect 0.10.1 for the correction", "known_error": "This sort of defect wasn't checked systematically, but donors' levels deeper than 0.1 eV were 0.4 eV from measured ones on average, and anion vacancies' 0.6 eV; formation energies were 0.5 eV off for Schottky and Frenkel pairs, nearly all in halides, and a like calculation of neutral oxygen vacancies was 0.8 eV off. All those tests but the oxygen vacancies' had VASP's energies for the supercells, and not our DFT code's. The cells weren't relaxed again in our DFT code, which would usually change the energies only slightly. A capture's relaxation and emission peak are more sensitive to that."}, "notes": ["The remaining notes are on the crystal's structure and ground state.", "r²SCAN puts Cu's and Ag's filled d levels too high, so such a compound's gap is typically 0.6 to 1.1 eV too narrow, and can close."], "caution": "Some of these results are doubtful; see the notes after them.", "values": {"host_band_gap_eV": 1.34, "stable_charges": [2, 0], "further_charges_may_be_stable": true, "transition_levels": [{"charges": "+2/0", "above_valence_band_eV": 0.51, "below_conduction_band_eV": 0.82}], "formation_energy_with_fermi_level_at_valence_band_top_eV": {"+2": 1.18, "+1": 2.03, "0": 2.2}, "formation_energy_with_fermi_level_in_mid_gap_eV": 2.2, "growth_for_these_energies": {"favours_the_defect": "most", "chemical_potentials_from_elements_at_0_K_eV": {"Ga": -1.51, "Cu": 0.0}, "in_equilibrium_with": ["the phases into which the crystal would decompose, in its place", "elemental Cu", "solid Cu₃S₂ (structure by analogy)", "solid CuGaS₂ from the Materials Project"]}, "capture_of_a_carrier": {"charge_before": 1, "captures": "hole", "zero_phonon_line_eV": 0.86, "relaxation_energy_eV": 0.45, "mean_phonon_energy_meV": 29, "huang_rhys_factor": 15.4, "classical_barrier_to_nonradiative_capture_eV": 0.09, "emission_peak_if_radiative_eV": 0.4, "emission_width_at_300_K_eV": 0.38}}, "structure": {"cell": {"a": 8.685, "b": 5.255, "c": 5.884, "beta": 86.36}, "sites": [["Cu", "4e", 0.0231, 0.2452, 0.4938], ["Ga", "4e", 0.3911, 0.0846, 0.6725], ["O", "4e", 0.468, 0.1907, 0.3785], ["S", "4e", 0.1461, 0.5139, 0.2384]], "relaxed_in": "r²SCAN", "starting_structure": "a calculated one from the Open Quantum Materials Database"}, "ground_state": {"method": "r²SCAN", "program": "our DFT code", "energy_above_hull_meV_per_atom": 90, "magnetic_order": "none"}, "notes_on_the_results": {"notes": ["Charges from +2 to 0 were calculated, in a supercell of 64 atoms whose images lie 10.5 Å apart. There, at one mean-value k-point, away from Γ, VASP relaxed twelve defect structures with PBEsol, and then, with r²SCAN, the best at each charge that the defect held. A relaxation stops, often at its first step in the second functional, once it is predicted to gain under 4 meV more in the first or 8 meV in the second, and that gain is counted. One that runs out of steps may have up to 50 meV left. The size correction (after Kumagai and Oba) uses a static permittivity of 8.4 to 11.0 by axis, from our DFT code's perturbation theory with r²SCAN. That functional gives this crystal a direct gap of only 0.44 eV, so the permittivity is a rough one, from a coarse k-mesh that avoids the points of high symmetry.", "Aligned by the mean electrostatic potential, HSE06's valence-band top lies 0.66 eV below r²SCAN's, and its conduction-band bottom 0.23 eV above r²SCAN's, whose gap is 0.45 eV with the supercell's settings. Unless it is said below, a deep level stays put while those edges move, so its depth changes by that edge's shift.", "The formation energies and levels are from single points in our DFT code with r²SCAN, at the same k-point, on the structures that VASP relaxed: the perfect cell's and the defect's at charges of +2, +1 and 0. The elements' energies are our DFT code's too, as the chemical potentials are. The structures, the spins, the orbitals that decide which states count and the relaxation that follows a capture are VASP's. So are r²SCAN's own gap and band edges above.", "The level (+2/0) takes more than one electron at once (negative U), and there the charge +1 lies 0.34 eV higher.", "At a charge of +2, it has 4 S at 2.33 Å and 2 Cu at 2.64 to 2.85 Å, where Cu had 4 S at 2.28 to 2.44 Å and 2 Cu at 2.61 to 2.71 Å. At a charge of 0, it has 4 S at 2.56 to 3.10 Å, 3 Cu at 2.67 to 2.98 Å, 1 O at 3.04 Å and 1 Ga at 3.05 Å, where Cu had 4 S at 2.28 to 2.44 Å and 2 Cu at 2.61 to 2.71 Å (of which 1 Cu is now 4.27 Å away and 1 S is now 4.50 Å away), and lies 2.4 Å off the site.", "These energies put the crystal 90 meV per atom above its competing phases of other formulas, so it is taken as level with them, which narrows the chemical potentials' range or fixes them.", "At a charge of +1 the defect can capture a hole from the valence-band top, which frees 0.86 eV. The atoms then move, by 3.2 amu^½ Å in mass-weighted distance, and give 0.45 eV to phonons, so the emission peaks at 0.40 eV. Of that relaxation, 0.07 eV is the correction for the cell's size, mostly for the ions' polarisation beyond it. The motion and its forces are only those within the cell. By the forces that set off that motion, the phonons' mean energy is 29 meV, and so the Huang–Rhys factor is 15. That makes the band 0.27 eV wide at half its height in the cold, and 0.38 eV at 300 K. The two states' parabolas cross 0.09 eV up, which is the classical barrier to capture without light. Any error in HSE06's gap passes into these energies. This capture is at the level (+2/+1), 0.86 eV above the valence-band top and 0.48 eV below the conduction-band bottom. That isn't among the levels above, since the state at a charge of +1 misses being stable by 0.34 eV where it comes nearest. In that state, with one unpaired electron and 30% of the atoms' spin on one Ga, it has 4 S at 2.44 to 2.53 Å and 3 Cu at 2.52 to 2.85 Å, where Cu had 4 S at 2.28 to 2.44 Å and 2 Cu at 2.61 to 2.71 Å. Stiff modes rule the phonons' mean energy, so the Huang–Rhys factor is a lower bound. In our tests in GaN, this method's emission peaks were 0.15 to 0.9 eV too low.", "No run was made at a negative charge, since the search stops where PBEsol shows no level of the defect's own for more electrons, so such a state isn't ruled out. Not every starting structure settled in the search for a distortion that traps an electron at a charge of +2, so a lower state at a charge of +1 may have been missed.", "O₂ is taken as no richer than at 1000 K and 1 bar, and all else is at 0 K. No growth is in equilibrium with so unstable a crystal. Its own atoms' chemical potentials are on average 0.09 eV higher than those that are used, and one element's may be many times that, which would shift the formation energies, but not the levels.", "The level (+2/0) lies inside r²SCAN's own valence band, and would leave the gap if it moved with that edge to HSE06's. At a charge of 0 it has moved so far that it is really an interstitial beside a vacancy. Only the nearest neighbours are listed, so longer bonds may be left out."]}, "run_times": {"this_property": ["Our DFT code, r²SCAN single point (16 atoms, 36 k-points): 6 s on 4 vCPUs (AMD EPYC 9R45).", "Our DFT code, HSE06 single point (16 atoms, 75 k-points): 1.7 min on 16 vCPUs (Intel Xeon).", "Our DFT code, r²SCAN single point with band energies (16 atoms, 80 k-points, bands at 4 k-points): 20 s on 4 vCPUs (Intel Xeon).", "Our DFT code, r²SCAN DFPT permittivity and Born charges with their ground state (16 atoms, 32 k-points): 90 s on 16 vCPUs (AMD EPYC).", "Our DFT code, r²SCAN DFPT Γ-point phonons with their ground state (16 atoms, 32 k-points): 19 min on 16 vCPUs (Intel Xeon).", "pydefect, finite-size charge corrections, 11 runs: 2 to 4 s each on 4 vCPUs (AMD EPYC), summing to 34 s.", "Our DFT code, r²SCAN single point, 4 runs (64 atoms, 1 k-point): from 18 s (charged cell) to 65 s on 4 vCPUs (Intel Xeon), summing to 2.7 min.", "Its runs, timed or not, include those on the perfect crystal, and any on an element, but not those behind its hull of competing phases."]}}